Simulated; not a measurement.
{"formula": "PuTcB2", "space_group": "Pnma", "property": "vacancy", "of": {"defect": "Pu vacancy", "charge": 0}, "method": {"name": "r²SCAN supercell, relaxed in a fixed cell", "program": "dft", "known_error": "In 25 pure metals the vacancy's energy was 0.3 eV from the measured one on average and up to 1.1 eV off; no alloy or metallic compound was checked, and of magnetic compounds only two oxides, whose O vacancies were 0.3 and 0.9 eV too high."}, "notes": ["It is in an antiferromagnetic supercell of 64 atoms that repeats every 10.2 Å.", "In the compound the chemical potential of Pu is at most its element's, and wherever it is lower, the vacancy costs less by as much.", "The values leave out spin–orbit coupling.", "The remaining notes are on the crystal's structure and ground state.", "A partly filled 5f shell has several states in r²SCAN, and a calculation can end in one that is up to 0.1 eV per atom above the lowest, with another gap and another ranking of the magnetic orders. In our tests, r²SCAN's volumes for metals with moments on plutonium ran from 6% too small to 10% too large.", "The ground state's moments on plutonium are the spins alone, without the orbital moments that spin–orbit coupling brings. The real moments on plutonium, and their order, may be quite different, and in many such metals they vanish.", "DFT can miss strong correlation in the 5f bands of plutonium, so the real states at the Fermi level may be quite different.", "r²SCAN can give a metal moments that are too large, or that the real one lacks, and can choose the wrong order."], "caution": "Some of these results are doubtful; see the notes after them.", "structure": {"cell": {"a": 5.835, "b": 5.379, "c": 6.447}, "sites": [["Pu", "4c", 0.0033, 0.25, 0.1572], ["Tc", "4c", 0.1916, 0.25, 0.6835], ["B", "8d", 0.1268, 0.5836, 0.4629]], "relaxed_in": "r²SCAN", "starting_structure": "a calculated one from the Materials Project"}, "values": {"formation_energy_with_its_atom_put_in_its_element_eV": 3.9, "the_same_with_no_atom_moved_eV": 4.27, "element_as": "distorted δ-Pu (space group I4/mmm, not its usual form, antiferromagnetic in r²SCAN, unlike the real metal)", "change_of_net_moment_muB": 4.6}, "ground_state": {"method": "r²SCAN", "program": "dft", "energy_above_hull_meV_per_atom": 0, "magnetic_order": "antiferromagnetic"}, "notes_on_the_results": {"notes": ["Relaxing moves the nearest atoms: 8 B by 0.02 Å outwards on average; 3 Tc by 0.07 Å inwards on average; 2 Pu by 0.13 Å inwards.", "A learned potential (PET-OMat) gave DFT its first guess, and found no other low minimum by pushing the atoms around this vacancy.", "The supercell may have ended in another state of the 5f electrons than the perfect crystal, which would shift this energy.", "The remaining notes are on the crystal's structure and ground state.", "Against the structure on which the magnetic orders were first compared, the lowest one's relaxation shifts atoms by up to 0.06 Å."]}, "run_times": {"this_property": ["The learned potential PET-OMat, relaxations of a supercell with a vacancy (63 atoms, 1 defect position): 22 s on 16 vCPUs (Intel Xeon).", "r²SCAN relaxation in a fixed cell, with its SCF unconverged (63 atoms, 24 k-points, spin-polarised): 22 min on 16 vCPUs (Intel Xeon).", "r²SCAN relaxation in a fixed cell (63 atoms, 24 k-points, spin-polarised, 7 steps): 2.7 h on 32 vCPUs (Intel Xeon).", "r²SCAN relaxation in a fixed cell (64 atoms, 24 k-points, spin-polarised, 3 steps): 36 min on 16 vCPUs (Intel Xeon).", "r²SCAN single point, 2 runs (32 atoms, spin-polarised): 3.2 min (48 k-points) and 47 min (384 k-points) on 16 vCPUs (Intel Xeon).", "r²SCAN single point, 2 runs (63 atoms, spin-polarised): 42 min (24 k-points) and 3.0 h (192 k-points) on 32 vCPUs (Intel Xeon).", "r²SCAN single point, with its SCF unconverged (63 atoms, 24 k-points, spin-polarised): 18 min on 16 vCPUs (Intel Xeon).", "r²SCAN single point, with its SCF unconverged (63 atoms, 192 k-points, spin-polarised): 2.4 h on 32 vCPUs (Intel Xeon).", "r²SCAN single point, out of memory (63 atoms, 192 k-points, spin-polarised): 5 s on 32 vCPUs (Intel Xeon).", "Together these used 314 vCPU-hours.", "Its runs, timed or not, include those on the perfect crystal, but not any shared ones behind its element's energy."]}}